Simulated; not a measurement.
{"material": "amorphous Fe₆₄B₁₉Al₁₇", "nominal_atomic_percent": {"Al": 17.0, "B": 19.0, "Fe": 64.0}, "how_its_cells_were_made": "The learned potential PET-OMat-S 1.0 cooled 4 melts of about 100 atoms (starting temperature 2200 to 2600 K) at 62 to 71 K/ps, with its pressure corrected to DFT's, to 45% of their starting temperature, and then to 300 K in a few ps. VASP, in r²SCAN at one k-point, with collinear spin from a ferromagnetic start, then relaxed each glass's atoms and volume at 0 K. So fast a quench leaves more disorder than a real glass has, and the composition may really crystallise or unmix.", "cell": "Number 2 of 4. One cell's values scatter about the glass's.", "atoms_in_the_cell": {"Al": 17, "B": 19, "Fe": 64}, "structure": {"method": "A learned potential's quench, relaxed in r²SCAN by VASP.", "cubic_cell_side_angstrom": 10.35, "positions_angstrom": {"Al": [[8.03, 7.54, 2.58], [3.48, 7.44, 6.06], [5.37, 10.17, 9.49], [4.59, 4.74, 1.56], [9.0, 6.39, 9.24], [6.25, 1.29, 1.79], [6.78, 5.44, 7.99], [0.23, 3.91, 8.2], [5.7, 5.65, 5.47], [3.37, 8.19, 8.77], [9.99, 9.57, 2.29], [5.41, 6.73, 10.09], [0.31, 1.92, 6.15], [8.26, 0.27, 8.58], [6.95, 3.71, 3.19], [1.88, 9.06, 0.7], [6.6, 3.3, 6.0]], "B": [[9.85, 5.53, 4.81], [3.03, 1.04, 1.57], [5.15, 7.95, 2.81], [2.62, 4.52, 4.07], [8.22, 7.15, 7.18], [0.4, 6.05, 3.16], [6.45, 3.09, 8.19], [9.33, 8.33, 5.99], [7.69, 9.72, 2.15], [6.44, 7.33, 6.82], [6.4, 3.51, 0.7], [3.65, 4.43, 8.22], [1.49, 9.43, 8.66], [1.8, 6.86, 0.69], [4.69, 10.22, 5.07], [6.4, 10.11, 5.43], [9.24, 3.13, 2.99], [9.21, 4.93, 0.71], [1.56, 8.73, 4.53]], "Fe": [[7.2, 5.52, 0.96], [6.24, 1.07, 7.27], [8.14, 9.34, 4.32], [7.61, 9.09, 6.64], [0.63, 4.12, 3.64], [0.96, 4.38, 5.91], [5.28, 4.25, 9.52], [2.38, 2.59, 4.73], [9.7, 2.2, 9.78], [2.09, 5.31, 2.07], [0.34, 1.7, 3.56], [3.49, 4.73, 6.04], [10.12, 6.85, 1.34], [6.14, 6.12, 3.07], [8.45, 2.63, 7.61], [2.44, 2.88, 7.27], [8.55, 8.57, 0.24], [8.92, 3.42, 4.94], [8.27, 1.06, 5.76], [4.2, 9.68, 1.53], [4.31, 1.89, 5.92], [8.42, 0.62, 0.73], [5.99, 9.75, 3.3], [10.3, 6.58, 6.74], [8.71, 4.89, 6.71], [1.28, 8.6, 6.62], [5.13, 9.13, 7.01], [6.92, 8.12, 8.75], [10.29, 10.05, 4.97], [3.9, 6.23, 3.77], [4.06, 1.15, 3.42], [0.73, 5.23, 10.2], [1.69, 7.73, 2.69], [1.04, 1.29, 1.02], [2.91, 0.58, 9.9], [8.87, 5.2, 2.86], [4.39, 2.31, 0.65], [1.93, 0.02, 3.01], [3.59, 8.78, 3.9], [2.37, 3.39, 9.82], [3.18, 5.79, 9.87], [8.37, 1.18, 3.16], [0.96, 7.46, 9.22], [2.42, 0.22, 5.35], [0.26, 3.53, 1.41], [8.0, 4.07, 9.46], [9.59, 8.62, 8.08], [8.29, 3.01, 1.25], [10.33, 10.02, 9.92], [6.79, 1.94, 9.75], [10.05, 7.68, 4.19], [4.66, 6.29, 7.78], [3.18, 0.13, 7.6], [2.05, 5.79, 7.73], [4.41, 2.25, 8.48], [6.25, 1.54, 4.41], [8.01, 6.68, 5.09], [1.07, 1.19, 8.43], [5.81, 8.03, 4.87], [2.63, 2.93, 2.31], [1.67, 6.39, 4.82], [3.74, 7.28, 1.48], [6.26, 8.52, 1.1], [4.59, 3.72, 4.0]]}}, "density": {"method": "The volume that VASP's r²SCAN gave after the learned potential's quench.", "known_error": "Against 31 measured amorphous metals it was 3% high on average, and its root-mean-square error in a change was 9%.", "g_per_cm3": 6.35}}